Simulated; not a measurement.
{"formula": "C26H34Br4Ru2", "space_group": "P-1", "property": "relaxed structure and formation energy", "method": {"name": "r²SCAN+rVV10", "program": "dft", "known_error": "On molecular and organic crystals with hydrogen in our tests, none with a Hubbard U, it put 14 formation energies 0.1 eV per atom below their measured enthalpies, and made volumes 5% too small, on average. Its competing phases and elements may have used any of our builds. Put on one zero, their energies agreed within 0.13 meV per atom in nine of ten, but about one magnetic run in fifty ended in another state."}, "notes": ["The hull is built from a list of measured and predicted phases of these elements, in the same method. Most of those were relaxed by a learned potential and then loosely by DFT, which in a few left the potential's cell as it was.", "In our tests the cohesive energies of 22 transition metals missed by 0.4 eV per atom on average, and a compound carries its elements' errors in proportion.", "The formation energy leaves out zero-point energy, which matters with so much hydrogen.", "The cohesive energy is relative to free atoms, and not to free molecules.", "An organic compound can lie far above the hull and still keep, since its bonds change only over high barriers.", "The groups are judged by their atoms' distances, and leave out bonds to metals.", "A label such as C1 counts that element's sites, in the structure's order.", "Our list of phases has no other structure of this formula, so none was compared.", "In a crystal of molecules, the gap in r²SCAN+rVV10 was typically 35 to 45% narrower than by G₀W₀ in our tests."], "values": {"formation_energy_eV_per_atom": -0.118, "energy_above_hull_meV_per_atom": 81, "cohesive_energy_eV_per_atom": 4.65, "band_gap_eV": 2.31, "gap_is_direct": false, "least_direct_gap_eV": 2.38, "density_g_per_cm3": 2.19, "volume_Å3_per_atom": 9.98, "magnetic_order": "none", "covalent_groups_of_non_metals_per_formula_unit": {"C6H6": 1, "C10H14": 2}, "dimensions_of_bonding": 0, "is_polar": false, "nearest_neighbours_Å": {"C–H": 1.08, "C–C": 1.39, "Ru–C": 2.15, "Ru–Br": 2.56}, "neighbours": {"Ru": "6 C at 2.15 to 2.20 Å and 3 Br (1 at 2.56, 1 at 2.58 and 1 at 2.59 Å)", "C1, C2 and C3": "1 H at 1.08 to 1.09 Å and 2 C at 1.39 Å (C–C–C 120°)", "C4, C6, C11 and C12": "1 H at 1.08 to 1.09 Å, 2 C at 1.41 to 1.43 Å (C–C–C 120 to 122°) and 1 Ru at 2.15 to 2.18 Å", "C5, C7 and C13": "3 H at 1.09 Å and 1 C at 1.49 to 1.53 Å", "C8 and C9": "3 C at 1.41 to 1.51 Å and 1 Ru at 2.18 to 2.20 Å", "C10": "1 H at 1.09 Å and 3 C (1 at 1.51 and 2 at 1.53 Å)", "H1, H2, H3, H4, H5, H6, H7, H8, H9, H10, H11, H12, H13, H14, H15, H16 and H17": "1 C at 1.08 to 1.09 Å", "Br1": "2 Ru at 2.58 and 2.59 Å (96° apart)", "Br2": "1 Ru at 2.56 Å"}, "shortest_distances_of_other_pairs_Å": {"Ru–Ru": 3.85}, "lowest_mixture_of_other_formulas": [{"formula": "CH4", "space_group": "I-43m", "share_of_atoms": 0.644, "formation_energy_eV_per_atom": -0.258, "structure_is_from": "the Materials Project"}, {"formula": "C", "share_of_atoms": 0.265}, {"formula": "RuBr3", "space_group": "Pmmn", "share_of_atoms": 0.081, "formation_energy_eV_per_atom": -0.405, "structure_is_from": "the Materials Project"}, {"formula": "Ru", "share_of_atoms": 0.01}], "energy_above_that_mixture_meV_per_atom": 81}, "structure": {"cell": {"a": 8.328, "b": 8.542, "c": 9.802, "alpha": 103.05, "beta": 97.34, "gamma": 99.91}, "sites": [["Ru", "2i", 0.2116, 0.0993, 0.119], ["C", "2i", 0.0123, 0.6003, 0.4059], ["C", "2i", 0.1065, 0.5453, 0.6306], ["C", "2i", 0.1184, 0.6453, 0.5365], ["C", "2i", 0.2184, 0.3625, 0.1709], ["C", "2i", 0.2435, 0.0802, 0.4984], ["C", "2i", 0.2444, 0.3082, 0.2974], ["C", "2i", 0.2836, 0.3779, 0.9299], ["C", "2i", 0.3167, 0.3278, 0.0653], ["C", "2i", 0.3705, 0.2215, 0.3239], ["C", "2i", 0.4001, 0.1686, 0.4598], ["C", "2i", 0.4424, 0.2366, 0.0887], ["C", "2i", 0.4684, 0.1857, 0.2157], ["C", "2i", 0.4863, 0.3195, 0.5802], ["H", "2i", 0.0241, 0.6782, 0.3327], ["H", "2i", 0.1144, 0.4195, 0.1502], ["H", "2i", 0.1877, 0.5829, 0.7333], ["H", "2i", 0.1535, 0.1589, 0.5139], ["H", "2i", 0.1508, 0.3652, 0.8966], ["H", "2i", 0.185, 0.9687, 0.4159], ["H", "2i", 0.1587, 0.325, 0.371], ["H", "2i", 0.2092, 0.7597, 0.5654], ["H", "2i", 0.2741, 0.0482, 0.5991], ["H", "2i", 0.3422, 0.5075, 0.948], ["H", "2i", 0.3327, 0.3051, 0.8449], ["H", "2i", 0.4015, 0.4025, 0.6045], ["H", "2i", 0.4053, 0.6123, 0.4482], ["H", "2i", 0.4848, 0.0839, 0.4436], ["H", "2i", 0.4434, 0.8926, 0.7737], ["H", "2i", 0.4723, 0.718, 0.3241], ["H", "2i", 0.5131, 0.1996, 0.0056], ["Br", "2i", 0.0947, 0.9739, 0.8525], ["Br", "2i", 0.2299, 0.8069, 0.1332]], "relaxed_in": "r²SCAN+rVV10", "before_relaxation": {"source": "a measured one from the Crystallography Open Database", "space_group": "P-1", "cell": {"a": 8.574, "b": 8.739, "c": 9.903, "alpha": 102.88, "beta": 97.37, "gamma": 100.53}, "sites": [["Ru", "2i", 0.2084, 0.0961, 0.116], ["C", "2i", 0.0159, 0.5969, 0.4082], ["C", "2i", 0.0976, 0.5452, 0.631], ["C", "2i", 0.1139, 0.6421, 0.5379], ["C", "2i", 0.2204, 0.3541, 0.169], ["C", "2i", 0.2351, 0.0825, 0.4953], ["C", "2i", 0.2435, 0.3012, 0.2937], ["C", "2i", 0.284, 0.3738, 0.9313], ["C", "2i", 0.3149, 0.3236, 0.0654], ["C", "2i", 0.3641, 0.2151, 0.3192], ["C", "2i", 0.39, 0.1627, 0.4539], ["C", "2i", 0.4364, 0.231, 0.0857], ["C", "2i", 0.4583, 0.1818, 0.2123], ["C", "2i", 0.4844, 0.3052, 0.5715], ["H", "2i", 0.0264, 0.663, 0.3467], ["H", "2i", 0.1402, 0.4107, 0.1557], ["H", "2i", 0.1629, 0.5763, 0.7193], ["H", "2i", 0.1693, 0.1596, 0.5164], ["H", "2i", 0.1724, 0.3344, 0.8891], ["H", "2i", 0.1769, 0.9941, 0.4187], ["H", "2i", 0.1781, 0.3235, 0.3603], ["H", "2i", 0.1913, 0.7379, 0.5633], ["H", "2i", 0.262, 0.0436, 0.5767], ["H", "2i", 0.3101, 0.489, 0.9509], ["H", "2i", 0.3497, 0.3301, 0.8677], ["H", "2i", 0.4149, 0.3761, 0.6005], ["H", "2i", 0.4276, 0.6379, 0.4615], ["H", "2i", 0.4575, 0.0832, 0.44], ["H", "2i", 0.462, 0.8751, 0.7737], ["H", "2i", 0.4743, 0.7323, 0.3501], ["H", "2i", 0.4984, 0.2046, 0.0171], ["Br", "2i", 0.0885, 0.9769, 0.8543], ["Br", "2i", 0.2298, 0.8122, 0.1275]]}}, "measured": ["Measured at an unlisted temperature: a = 8.574 Å, b = 8.739 Å, c = 9.903 Å, α = 102.88°, β = 97.37° and γ = 100.53° (Acta Crystallographica C, 1999; COD 2009347). The relaxed volume is 5.9% smaller. In the measured cell, the relaxed fractional coordinates put every atom but H within 0.14 Å of its measured place, and every H within 0.36 Å. A measured place of H is often rough, above all where it was found with X-rays, which hardly see H and put it too near the atom that it is bonded to."], "notes_on_the_results": {"notes": ["DFT reaches this structure both by itself and after a learned potential has taken the relaxation's first steps. No distortion of lower symmetry was looked for, except any that an order of spins or orbitals brings, so the crystal may be unstable against one.", "Its volume ends 6% smaller than in the measured structure from which it began. The calculation leaves out thermal and zero-point expansion.", "Through its 6 C and 3 Br, Ru shares an edge with 1 Ru.", "The strongest bonds, judged by their lengths, form separate Ru₂C₂₀H₂₈Br₄ and C₆H₆ groups, and the shortest contact between those is H–H at 2.03 Å. That joins two of one kind of part, and not parts of different kinds. Between atoms other than H it is C–C at 3.42 Å.", "The formation energy is relative to hcp Ru, graphite, H₂ molecules and solid Br₂.", "No moments survive from a start with parallel spins.", "The band gap is indirect, from the zone-boundary point k = (0, 0, 0.5) to the zone-boundary point k = (0.5, −0.5, 0.5). The least direct gap lies at the zone-boundary point k = (0, 0, 0.5). Here k is in the reciprocal axes of the conventional cell."]}, "run_times": {"relaxation_and_ground_state": ["The learned potential PET-MAD, first guess at the structure, which DFT may not use (66 atoms): 26 s on 4 vCPUs (Intel Xeon).", "r²SCAN+rVV10 single point, 2 runs (66 atoms, 18 k-points, spin-polarised): 12 to 26 s each on 16 vCPUs.", "r²SCAN+rVV10 relaxation, 4 runs (66 atoms): from 15 s (12 k-points, 10 steps) to 23 s (72 k-points, 2 steps) on 16 vCPUs (AMD EPYC), summing to 76 s.", "r²SCAN+rVV10 single point with band energies, 3 runs (66 atoms, 18 k-points): from 10 s (bands at 30 k-points) to 24 s (bands at 98 k-points) on 16 vCPUs (AMD EPYC), summing to 46 s.", "Together these used 44 vCPU-minutes."]}}